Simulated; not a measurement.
{"formula": "Y4CuGa3", "space_group": "P4/mmm", "property": "relaxed structure and formation energy", "method": {"name": "r²SCAN", "program": "dft", "known_error": "On alloys and other crystals with few anions or none in our tests, it missed measured formation enthalpies by 0.05 eV per atom and volumes by 1.5% on average. Its competing phases and elements may have used any of our builds. Put on one zero, their energies agreed within 0.13 meV per atom in nine of ten, but about one magnetic run in fifty ended in another state."}, "notes": ["A learned potential took the relaxation's first steps, and DFT finished it. No distortion of lower symmetry was looked for, except any that an order of spins or orbitals brings, so the crystal may be unstable against one.", "The hull is built from a list of measured and predicted phases of these elements, in the same method. Most of those were relaxed by a learned potential and then loosely by DFT, which in a few left the potential's cell as it was.", "In our tests the cohesive energies of 22 transition metals missed by 0.4 eV per atom on average, and a compound carries its elements' errors in proportion.", "The states at the Fermi level are averaged over about 0.1 eV.", "A label such as Ga1 counts that element's sites, in the structure's order.", "The formation energy is relative to hcp Y (ferromagnetic in r²SCAN, unlike the real metal; the moments lower that metal by about 40 meV per Y atom), fcc Cu and α-Ga.", "Our list of phases has no other structure of this formula, so none was compared."], "values": {"formation_energy_eV_per_atom": -0.553, "energy_above_hull_meV_per_atom": 81, "cohesive_energy_eV_per_atom": 4.16, "band_gap_eV": 0.0, "states_at_fermi_level_per_eV_per_atom": 0.6, "unenhanced_sommerfeld_coefficient_mJ_per_K2_per_mol_of_atoms": 1.42, "density_g_per_cm3": 5.84, "volume_Å3_per_atom": 22.33, "magnetic_order": "none", "dimensions_of_bonding": 3, "is_polar": false, "nearest_neighbours_Å": {"Y–Cu": 3.06, "Y–Ga": 3.06}, "neighbours": {"Y": "2 Cu at 3.06 Å, 6 Ga (2 at 3.06 and 4 at 3.09 Å) and 6 Y (1 at 3.52, 4 at 3.54 and 1 at 3.62 Å)", "Cu": "8 Y at 3.06 Å [cube]", "Ga1": "8 Y at 3.09 Å", "Ga2": "8 Y at 3.06 Å [cube]", "Ga3": "8 Y at 3.09 Å"}, "shortest_distances_of_other_pairs_Å": {"Cu–Ga": 3.54, "Ga–Ga": 3.54}, "lowest_mixture_of_other_formulas": [{"formula": "YGa", "space_group": "Cmcm", "share_of_atoms": 0.75, "formation_energy_eV_per_atom": -0.764, "structure_is_from": "the Materials Project"}, {"formula": "YCu", "space_group": "Pnma", "share_of_atoms": 0.25, "formation_energy_eV_per_atom": -0.242, "structure_is_from": "the Materials Project"}], "energy_above_that_mixture_meV_per_atom": 81}, "structure": {"cell": {"a": 5, "c": 7.144}, "sites": [["Y", "4i", 0, 0.5, 0.2465], ["Cu", "1a", 0, 0, 0], ["Ga", "1b", 0, 0, 0.5], ["Ga", "1c", 0.5, 0.5, 0], ["Ga", "1d", 0.5, 0.5, 0.5]], "relaxed_in": "r²SCAN", "before_relaxation": {"source": "a calculated one from the Alexandria database", "space_group": "P4/mmm", "cell": {"a": 5.028, "c": 7.167}, "sites": [["Y", "4i", 0, 0.5, 0.2471], ["Cu", "1a", 0, 0, 0], ["Ga", "1b", 0, 0, 0.5], ["Ga", "1c", 0.5, 0.5, 0], ["Ga", "1d", 0.5, 0.5, 0.5]]}}, "notes_on_the_results": {"notes": ["No lower state came from starting with parallel or opposed spins."]}, "run_times": {"relaxation_and_ground_state": ["The learned potential PET-MAD, first guess at the structure, which DFT may not use (8 atoms): 14 s on 4 vCPUs (AMD EPYC).", "r²SCAN single point, 9 runs (8 atoms): from 11 s (256 k-points, light settings) to 23 s (256 k-points, spin-polarised, light settings) on 4 vCPUs (AMD EPYC), summing to 2.5 min.", "r²SCAN single point, 2 runs (16 atoms, 128 k-points, spin-polarised, light settings): 14 to 16 s each on 16 vCPUs (AMD EPYC).", "r²SCAN relaxation (8 atoms, 216 k-points, 4 steps): 15 s on 4 vCPUs (AMD EPYC).", "r²SCAN relaxation (8 atoms, 490 k-points, 4 steps): 10 s on 16 vCPUs (AMD EPYC).", "r²SCAN single point with band energies (8 atoms, 256 k-points, bands at 144 k-points): 7 s on 16 vCPUs (AMD EPYC).", "Together these used 25 vCPU-minutes."]}}